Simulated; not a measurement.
{"formula": "Sc2Zr3In3", "space_group": "Pmmm", "property": "orbital make-up of the electronic states", "method": {"name": "r²SCAN, with Löwdin's projections of the states", "program": "our DFT code", "known_error": "In our tests on 61 crystals, our DFT code and VASP agreed within 0.05 eV on a centre and 1 point on a share nine times in ten, but another choice of orbitals often changes a share by 10 to 60% of itself, and typically moves a centre by 0.1 eV, or by 0.3 for an early metal's d and 0.7 for a metal's p."}, "notes": ["Our DFT code projects the states on free atoms' orbitals, made orthogonal by Löwdin's method, and our own script averages over energy, so counts and shares are approximate.", "A shell's centre is the mean energy of the middle 80% of its filled states, over all its element's atoms, and its marks are the means around their 10% and 90% points. Its count includes its share of the bonds, so a formally empty shell has one too.", "Energies are from the Fermi level, and states are counted down to −17 eV. A shell may have gaps between its marks, so its centre is a mean and needn't be a level. Weight in a distant band can pull a mark far out, and the centre too.", "Densities of states are of both spins, and are converged to about 5%, except beside narrow peaks and in dips. Those at the Fermi level are averaged over about 0.1 eV, so beside a steep edge they take in its tail.", "The rest of the states lies in shells that aren't named, such as most elements' outer s, or in no orbital, as between the atoms. Most metals' empty p shells aren't projected on, so their neighbours' counts and shares take in part of that weight.", "The d shell of Sc is wide enough to take in part of the neighbours' states, so its weight in the filled states and at the Fermi level can be too high.", "These states are calculated without spin–orbit coupling, which would split In 5p."], "caution": "The crystal's structure or ground state is in some doubt; see the notes after the results.", "structure": {"cell": {"a": 4.514, "b": 4.559, "c": 8.701}, "sites": [["Sc", "2q", 0, 0, 0.2526], ["Zr", "1e", 0, 0.5, 0], ["Zr", "2t", 0.5, 0.5, 0.2551], ["In", "1b", 0.5, 0, 0], ["In", "1d", 0.5, 0, 0.5], ["In", "1g", 0, 0.5, 0.5]], "relaxed_in": "r²SCAN", "starting_structure": "a calculated one from the Alexandria database"}, "values": {"filled_shells": {"Sc 3d": {"electrons_per_atom": 1.8, "centre_eV": -1.35, "lower_mark_eV": -4.2, "upper_mark_eV": -0.2}, "Zr 4d": {"electrons_per_atom": 3.2, "centre_eV": -1.35, "lower_mark_eV": -3.8, "upper_mark_eV": -0.3}, "In 5s": {"electrons_per_atom": 1.1, "centre_eV": -6.06, "lower_mark_eV": -8.0, "upper_mark_eV": -3.3}, "In 5p": {"electrons_per_atom": 2.4, "centre_eV": -2.47, "lower_mark_eV": -5.6, "upper_mark_eV": -0.9}}, "states_at_the_fermi_level_per_eV_per_atom": 0.84, "mean_states_per_eV_per_atom_in_ranges_from_the_fermi_level": {"−1.5 to 0 eV": 0.84, "−0.3 to 0 eV": 0.7, "0 to 0.3 eV": 0.9, "0 to 1.5 eV": 0.82}, "shares_at_the_fermi_level_percent": {"Zr 4d": 50, "Sc 3d": 28, "In 5p": 13, "In 5s": 1, "the rest": 8}, "states_at_the_fermi_level_per_eV_per_atom_of_its_element": {"Sc 3d": 0.93, "Zr 4d": 1.13, "In 5s": 0.017, "In 5p": 0.3}}, "ground_state": {"method": "r²SCAN", "program": "our DFT code", "energy_above_hull_meV_per_atom": 55, "magnetic_order": "antiferromagnetic"}, "notes_on_the_results": {"notes": ["Within 1.5 eV of the Fermi level the density of states, per eV and atom and averaged over about 0.1 eV, is highest (1.16) at +1.35 eV. Within 1.5 eV of the Fermi level it is lowest (0.58) at +0.80 eV.", "The remaining notes are on the crystal's structure and ground state.", "DFT often gives a metal weak moments that the real one lacks, so this one's may not be real."]}, "run_times": {"this_property": ["Our DFT code, r²SCAN single point with density of states (16 atoms, 128 k-points, 960-point k-mesh for the density of states, spin-polarised): 82 s on 16 vCPUs (AMD EPYC)."]}}